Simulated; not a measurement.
{"property": "how strain changes a point defect's energies", "host": "L1₂ Al3Sc", "formula": "Al3Sc", "defect": "Ti on a site of Sc", "symbol": "Ti_Sc", "method": "Plane-wave PAW DFT, in a supercell of 108 sites with 6×6×6 k-points, Methfessel–Paxton smearing of 0.2 eV and the defect's own symmetry, at 0 K and without vibrations, dispersion or spin–orbit coupling. It started on that site and was rattled and relaxed, and no other site was searched. PBEsol relaxed the atoms to 0.005 eV/Å without strain, and to 0.01 at each strain of the series. r²SCAN and RPBE each moved the atoms again, without strain. Each method has its own lattice and elastic constants, and its cutoff's middle is 390 eV in PBEsol, 450 eV in r²SCAN and 390 eV in RPBE. Each relaxed cell was searched for lower electronic states of that symmetry. A strained one starts from the unstrained structure and magnetic order, so another form may come lower under strain. Dipoles come from the stress less the perfect supercell's, averaged over the defect's own symmetry.", "known_error": "On about 4×4×4 k-points the main method (PBEsol, or RPBE in Fe, Co and Ni) missed 63 measured volumes of solutes and vacancies in elemental metals by just over 25% of their mean size on average, with every clear sign right, which narrowly fails a mark that was set beforehand. It was worst in iron and for both vacancies that were checked, whose contractions came out about twice the measured ones. No compound was checked. The series' departures from straight lines depend on the k-mesh, and are unsure.", "definitions": "Strain and stress are positive in tension. The conventional cell's a lies along x and its b in the plane of x and y, and tensors are listed as xx, yy, zz, yz, xz and xy. The elastic dipole is minus the formation energy's slope in the strain, with the atoms' chemical potentials fixed. The relaxation volume is that energy's slope in the pressure, where 1 Å³ is 6.24 meV/GPa. It's the crystal's change of volume at a fixed number of sites. An atom's listed neighbours are only its nearest, and may leave out bonds that are over about a tenth longer. Under biaxial strain the crystal is a film on the named plane with a free face, and under uniaxial stress a bar along the named direction with free sides, both by linear elasticity.", "notes": [], "host_crystal": {"space_group": "Pm-3m", "a_b_c_Å": {"PBEsol": [4.071, 4.071, 4.071], "r²SCAN": [4.086, 4.086, 4.086], "RPBE": [4.138, 4.138, 4.138]}, "volume_per_atom_Å3": {"PBEsol": 16.87, "r²SCAN": 17.06, "RPBE": 17.71}, "bulk_modulus_GPa": {"PBEsol": 92, "r²SCAN": 94, "RPBE": 83}, "elastic_constants_in_PBEsol_GPa": {"C11": 192, "C12": 42, "C44": 78}}, "structure_in_PBEsol": {"point_group_within_0.04_Å": "m-3m", "in_words": "One Ti has 12 Al at 2.84 Å, and lies on a site of Sc, which in the perfect crystal has 12 neighbours at a mean 2.88 Å.", "nearest_atoms_Å": ["Ti 0.00 0.00 0.00", "Al 0.00 2.01 2.01", "Al 2.01 0.00 2.01", "Al 2.01 2.01 0.00", "Al 0.00 -2.01 -2.01", "Al -2.01 -2.01 0.00", "Al 0.00 2.01 -2.01", "Al 2.01 0.00 -2.01", "Al -2.01 0.00 2.01", "Al -2.01 2.01 0.00", "Al -2.01 0.00 -2.01", "Al 0.00 -2.01 2.01", "Al 2.01 -2.01 0.00"]}, "Bader_charges_and_volumes_in_PBEsol": "Ti +0.76 e and 13.2 Å³; the perfect host's Al -0.36 e and 18.4 Å³; the perfect host's Sc +1.09 e and 12.2 Å³", "elastic_dipole_eV": {"PBEsol": [-3.8, -3.8, -3.8, 0.0, 0.0, 0.0], "r²SCAN": [-4.1, -4.1, -4.1, 0.0, 0.0, 0.0], "RPBE": [-3.6, -3.6, -3.6, 0.0, 0.0, 0.0]}, "relaxation_volume_Å3": {"PBEsol": -6.6, "r²SCAN": -7.0, "RPBE": -7.0}, "slopes_of_the_formation_energy": {"meV_per_%_of_biaxial_strain": {"(0 0 1)": {"PBEsol": 59, "r²SCAN": 65, "RPBE": 56}}, "meV_per_%_of_strain_under_uniaxial_stress": {"[1 0 0]": {"PBEsol": 24, "r²SCAN": 27, "RPBE": 23}}}, "agreement_of_the_methods": "Each of the defect's volumes and slopes has 3 methods. Of the 3 that aren't close to zero, they agree on every sign, and their range is a median 13% of the largest size.", "series_in_PBEsol": {"hydrostatic_pressure": {"volume_change_%": [-1.5, 0.0, 1.5], "pressure_GPa": [1.42, 0.0, -1.33], "defect": {"change_in_formation_energy_meV": [-57, 0, 56], "mean_distance_from_Ti_to_its_12_nearest_Al_Å": [2.829, 2.843, 2.858]}}, "biaxial_strain_on_(0 0 1)": {"strain_%": [-2.0, -1.0, 0.0, 1.0, 2.0], "stress_GPa": [-4.75, -2.26, 0.0, 2.05, 3.88], "volume_change_per_unit_strain": 1.56, "defect": {"change_in_formation_energy_meV": [-128, -61, 0, 56, 107], "mean_distance_from_Ti_to_its_12_nearest_Al_Å": [2.816, 2.829, 2.843, 2.857, 2.871]}}, "uniaxial_stress_along_[1 0 0]": {"strain_%": [-1.0, 0.0, 1.0], "stress_GPa": [-1.79, 0.0, 1.74], "volume_change_per_unit_strain": 0.64, "defect": {"change_in_formation_energy_meV": [-25, 0, 23], "mean_distance_from_Ti_to_its_12_nearest_Al_Å": [2.837, 2.843, 2.849]}}}, "run_times": ["PBEsol relaxation, in the DFT code (108 atoms): 14 s on 32 vCPUs (AMD EPYC).", "PBEsol relaxation and search for lower states of the perfect supercell, in the DFT code (108 atoms): 32 s on 32 vCPUs (AMD EPYC).", "PBEsol relaxation and search for lower states, in the DFT code (108 atoms): 81 s on 32 vCPUs (AMD EPYC).", "PBEsol relaxations and searches for lower states under strain of the perfect supercell, in the DFT code, 3 runs (108 atoms): 64 to 221 s each on 32 vCPUs (AMD EPYC).", "PBEsol relaxations and searches for lower states under strain, in the DFT code, 3 runs (108 atoms): 129 to 481 s each on 32 vCPUs (AMD EPYC).", "r²SCAN relaxation and search for lower states of the perfect supercell, in the DFT code (108 atoms): 53 s on 32 vCPUs (AMD EPYC).", "r²SCAN relaxation and search for lower states, in the DFT code (108 atoms): 124 s on 32 vCPUs (AMD EPYC).", "RPBE relaxation and search for lower states of the perfect supercell, in the DFT code (108 atoms): 46 s on 32 vCPUs (AMD EPYC).", "RPBE relaxation and search for lower states, in the DFT code (108 atoms): 67 s on 32 vCPUs (AMD EPYC)."]}